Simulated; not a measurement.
{"formula": "Cu2ZnGeTe3S", "space_group": "Cm", "property": "quasiparticle band gap", "method": {"name": "G₀W₀ from HSE06 with the DFT code's correction for the incomplete basis, without phonons or spin–orbit coupling", "program": "The DFT code, with the basis correction from", "known_error": "In our tests on 40 compounds of Cu, G₀W₀ from HSE06 with the basis correction and the self-energy's diagonal alone missed 27 measured band gaps by 0.2 eV on average (by 5% in the median) and by 0.9 at worst, and was too wide in 20 and too narrow in 7. It lay from 0.15 eV above to 0.96 eV above the 13 measured optical gaps, which excitons can lower, and differed from them by 14% in the median. Spin–orbit coupling was included in 1 of those tests."}, "notes": ["Spin–orbit coupling on Te can narrow the gap by tenths of an eV or more where its p or d states form a band edge, above all a degenerate one.", "Coordinates of k are in the reciprocal axes of the conventional cell.", "The remaining notes are on the crystal's structure and ground state.", "r²SCAN+rVV10 puts Cu's and Ag's filled d levels too high, so such a compound's gap is typically 0.6 to 1.1 eV too narrow, and can close."], "structure": {"cell": {"a": 8.185, "b": 8.263, "c": 7.051, "beta": 124.96}, "sites": [["Cu", "4b", 0, 0.2235, 0], ["Zn", "2a", 0.4655, 0, 0.4591], ["Ge", "2a", 0.0059, 0, 0.4673], ["Te", "2a", 0.613, 0, 0.2034], ["Te", "4b", 0.1221, 0.2503, 0.7407], ["S", "2a", 0.112, 0, 0.2246]], "relaxed_in": "r²SCAN+rVV10", "starting_structure": "a calculated one from the Open Quantum Materials Database"}, "values": {"band_gap_eV": 0.78, "gap_type": "indirect", "valence_top_at": "Γ", "conduction_bottom_at": "zone-boundary point k = (1, 0, −0.5)", "least_direct_gap_eV": 0.94, "least_direct_gap_at": "Γ", "numerical_error_eV": 0.25, "quasiparticle_weight_at_valence_top": 0.76, "quasiparticle_weight_at_conduction_bottom": 0.78, "gap_between_the_same_states_in_HSE06_eV": 0.49, "gap_between_the_same_states_with_bare_exchange_eV": 5.8, "band_gap_with_spin_orbit_eV": null}, "ground_state": {"method": "r²SCAN+rVV10", "program": "dft", "energy_above_hull_meV_per_atom": 61, "band_gap_eV": 0.0, "band_gap_with_spin_orbit_eV": 0.0, "magnetic_order": "none"}, "notes_on_the_results": {"notes": ["On 72 k-points, with the screening and the empty bands cut off at 100 eV, G₀W₀'s gap is an unconverged 0.55 eV between the final edge states. Extrapolating the mesh, from 32 and 72 points, changes that by +0.05 eV. The DFT code's own correction for the incomplete basis, taken from two further runs on that finer mesh, one without it and one with it and with the program's own choice of bands and screening cutoff, changes it by +0.18 eV. The numerical error is about ±0.25 eV, mostly from the basis. The basis's share of that error isn't measured for this crystal, but is taken as 40% of the correction, and at least 0.25 eV.", "The compact d levels of Cu and Zn converge very slowly with the basis in GW, so where they form a band edge, the gap rests on the DFT code's correction for that basis, and may be off by a few tenths of an eV. Its accuracy isn't established for Zn, where the error may be larger.", "The gap with spin–orbit coupling isn't given. The coupling's effect is taken from r²SCAN's band edges, and without a hybrid the crystal has hardly any gap.", "As is usual, this G₀W₀ takes only the self-energy's diagonal, and linearises the quasiparticle equation. The weights Z are from the runs without the basis correction.", "The DFT code gives the quasiparticle levels and their correction for the basis, and our own scripts extrapolate them in k-points and interpolate them onto a denser mesh of k-points."]}, "run_times": {"this_property": ["G₀W₀@HSE06 quasiparticle energies with their ground state (8 atoms, 32 k-points, 503 bands, 100 eV screening cutoff): 45 s on 16 vCPUs (AMD EPYC).", "G₀W₀@HSE06 quasiparticle energies with their ground state (8 atoms, 72 k-points, 503 bands, 100 eV screening cutoff): 98 s on 60 vCPUs (Intel Xeon).", "r²SCAN+rVV10 single point with band energies (8 atoms, 245 k-points, bands at 30 k-points): 41 s on 4 vCPUs (Intel Xeon 6975P-C).", "G₀W₀@HSE06 quasiparticle energies without the basis correction, with their ground state (8 atoms, 72 k-points, 503 bands, 100 eV screening cutoff): 5.6 min on 4 vCPUs (Intel Xeon).", "G₀W₀@HSE06 quasiparticle energies with the basis correction, with their ground state (8 atoms, 72 k-points, 319 bands, 100 eV screening cutoff): 4.9 min on 4 vCPUs (Intel Xeon).", "r²SCAN single point, 2 runs (8 atoms): 25 s (60 k-points) and 35 s (200 k-points) on 4 vCPUs (Intel Xeon).", "r²SCAN single point with band energies, 3 runs (8 atoms, 128 k-points): from 25 s (bands at 14 k-points) to 1.8 min (bands at 1,053 k-points) on 4 vCPUs (Intel Xeon), summing to 3.3 min.", "Together these used 2.9 vCPU-hours."]}}